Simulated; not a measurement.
{"formula": "Sr2FeO3", "space_group": "Immm", "property": "electric field gradients and quadrupole couplings", "method": {"name": "r²SCAN+U (U = 2.5 eV on Fe)", "program": "dft", "known_error": "In our tests on 74 crystals, none a known magnet or with a U, 83 quadrupole couplings lay typically 10% from the measured ones, but small ones can be far off, and in four salts with nearly degenerate d orbitals Fe's Mössbauer splittings were mostly 1.6 to 3 times too large."}, "notes": ["The gradients are for atoms at rest. Vzz is the tensor's principal value of largest size. A coupling is the size of eQVzz/h, for the isotope's tabulated quadrupole moment Q (Stone, IAEA, INDC(NDS)-0833, 2021). A site's number counts its element's sites in the structure's order.", "The gradients are those of the magnetic state, whose order, uneven filling of the orbitals or slight distortion can give a site a gradient or an asymmetry that the structure's symmetry forbids. Where it makes a site's atoms differ, the largest is given. An NQR line leaves out the hyperfine field of that order, which would split it.", "The remaining notes are on the crystal's structure and ground state.", "In our tests on oxides, the gap in r²SCAN with a U missed measured ones by 0.5 eV on average, and was about as often too wide as too narrow.", "r²SCAN+U can choose the wrong magnetic order, or give one to a crystal that really has none."], "caution": "Some of these results are doubtful; see the notes after them.", "structure": {"cell": {"a": 3.533, "b": 3.942, "c": 12.936}, "sites": [["Sr", "4i", 0, 0, 0.3504], ["Fe", "2a", 0, 0, 0], ["O", "2d", 0.5, 0, 0.5], ["O", "4i", 0, 0, 0.1571]], "relaxed_in": "r²SCAN+U (U = 2.5 eV on Fe)", "starting_structure": "a calculated one from the Materials Project"}, "values": {"sites": {"Sr": {"Vzz_1e21_V_per_m2": 0.6, "asymmetry": 0.86, "isotope": "87Sr", "quadrupole_coupling_size_MHz": 4.45, "highest_NQR_line_MHz": 0.696}, "Fe": {"Vzz_1e21_V_per_m2": 5.22, "asymmetry": 0.17}, "O1": {"Vzz_1e21_V_per_m2": -5.0, "asymmetry": 0.64, "Vzz_axis": "along c", "isotope": "17O", "quadrupole_coupling_size_MHz": 3.1, "highest_NQR_line_MHz": 0.869}, "O2": {"Vzz_1e21_V_per_m2": -2.3, "asymmetry": 0.79, "Vzz_axis": "along b", "isotope": "17O", "quadrupole_coupling_size_MHz": 1.42, "highest_NQR_line_MHz": 0.389}}}, "ground_state": {"method": "r²SCAN+U", "program": "dft", "energy_above_hull_meV_per_atom": 6, "magnetic_order": "antiferromagnetic"}, "notes_on_the_results": {"notes": ["By Löwdin's projections, O1's p orbital along the axis of Vzz holds 1.75 electrons, and the two across it 1.68 each on average; O2's p orbital along the axis of Vzz holds 1.71 electrons, and the two across it 1.67 each on average. These counts move charge from anions to cations, so they compare only between sites with like neighbours, and to about 0.03 electron. So small an imbalance says little about the gradient.", "Where the asymmetry is near 1, Vzz's sign and axis say little.", "The remaining notes are on the crystal's structure and ground state.", "The lowest calculated mixture of competing phases rests on the fitted energy of Fe, with which that metal's compounds are usually off by 0.1 eV for each of its atoms, and seldom by over 0.3. Alloys and other metal-rich compounds of Fe are left out in r²SCAN+U, and one of them might lower the mixture.", "The electrons with a U may settle in several states, and this is the lowest that a search found in this cell."]}, "run_times": {"this_property": ["r²SCAN+U single point with electric field gradients (12 atoms, 240 k-points, spin-polarised): 17 s on 16 vCPUs (AMD EPYC).", "r²SCAN+U single point (12 atoms, 240 k-points, spin-polarised): 21 s on 16 vCPUs (AMD EPYC).", "Together these used 10 vCPU-minutes."]}}